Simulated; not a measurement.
{"formula": "LaNbRh2Sb2", "space_group": "Pmn2_1", "property": "orbital make-up of the electronic states", "method": {"name": "r²SCAN, with Löwdin's projections of the states", "program": "our DFT code", "known_error": "In our tests on 61 crystals, our DFT code and VASP agreed within 0.05 eV on a centre and 1 point on a share nine times in ten, but another choice of orbitals often changes a share by 10 to 60% of itself, and typically moves a centre by 0.1 eV, or by 0.3 for an early metal's d and 0.7 for a metal's p."}, "notes": ["Our DFT code projects the states on free atoms' orbitals, made orthogonal by Löwdin's method, and our own script averages over energy, so counts and shares are approximate.", "A shell's centre is the mean energy of the middle 80% of its filled states, over all its element's atoms, and its marks are the means around their 10% and 90% points. Its count includes its share of the bonds, so a formally empty shell has one too.", "Energies are from the valence-band top, and states are counted down to −12 eV, or −17 for La 5d, Nb 4d, Sb 5s and Sb 5p. A shell may have gaps between its marks, so its centre is a mean and needn't be a level. Weight in a distant band can pull a mark far out, and the centre too.", "The shares of the highest filled and the lowest empty state are means over any states that are degenerate with them. Those within 0.3 eV can differ, since a flatter band nearby can outweigh that state.", "The rest of the states lies in shells that aren't named, such as most elements' outer s, or in no orbital, as between the atoms. Most metals' empty p shells aren't projected on, so their neighbours' counts and shares take in part of that weight.", "The d shell of La is wide enough to take in part of the neighbours' states, so its weight in the filled states can be too high.", "The f shell of La is empty in the free atom, so its count is mixed in from other states, and its weight in the filled states depends much on the projection.", "r²SCAN puts the empty f levels of La too low, so their share of the lowest empty states can be too high.", "These states are calculated without spin–orbit coupling, which would split Sb 5p."], "caution": "The crystal's structure or ground state is in some doubt; see the notes after the results.", "values": {"filled_shells": {"La 5d": {"electrons_per_atom": 2.3, "centre_eV": -2.22, "lower_mark_eV": null, "upper_mark_eV": -0.4}, "La 4f": {"electrons_per_atom": 0.2, "centre_eV": -1.94, "lower_mark_eV": -4.4, "upper_mark_eV": -0.4}, "Nb 4d": {"electrons_per_atom": 4.0, "centre_eV": -2.56, "lower_mark_eV": -5.1, "upper_mark_eV": -0.7}, "Rh 4d": {"electrons_per_atom": 8.3, "centre_eV": -2.78, "lower_mark_eV": -4.3, "upper_mark_eV": -1.2}, "Sb 5s": {"electrons_per_atom": 1.5, "centre_eV": -9.79, "lower_mark_eV": -10.3, "upper_mark_eV": -6.6}, "Sb 5p": {"electrons_per_atom": 3.5, "centre_eV": -3.13, "lower_mark_eV": -4.9, "upper_mark_eV": -0.8}}, "shares_within_0.3_eV_of_the_valence_band_top_percent": {"Rh 4d": 30, "Sb 5p": 26, "La 5d": 20, "Nb 4d": 17, "La 4f": 2, "the rest": 5}, "shares_within_0.3_eV_of_the_conduction_band_bottom_percent": {"Nb 4d": 45, "Rh 4d": 19, "La 5d": 17, "Sb 5p": 10, "La 4f": 2, "Sb 5s": 2, "the rest": 5}, "shares_of_the_highest_filled_state_percent": {"Sb 5p": 31, "Rh 4d": 28, "Nb 4d": 18, "La 5d": 15, "La 4f": 3, "the rest": 4}, "shares_of_the_lowest_empty_state_percent": {"Rh 4d": 26, "La 5d": 24, "Nb 4d": 22, "Sb 5p": 12, "Sb 5s": 4, "La 4f": 3, "the rest": 9}}, "structure": {"cell": {"a": 4.495, "b": 9.307, "c": 6.503}, "sites": [["La", "2a", 0, 0.1183, 0], ["Nb", "2a", 0, 0.614, 0.0074], ["Rh", "2a", 0, 0.3961, 0.2682], ["Rh", "2a", 0, 0.828, 0.2224], ["Sb", "2a", 0, 0.1499, 0.4961], ["Sb", "2a", 0, 0.6174, 0.5198]], "relaxed_in": "r²SCAN", "starting_structure": "a calculated one from the Open Quantum Materials Database"}, "ground_state": {"method": "r²SCAN", "program": "our DFT code", "energy_above_hull_meV_per_atom": 31, "magnetic_order": "none"}, "notes_on_the_results": {"notes": ["Part of La 5d lies far down, among the s bands, which pull its lower mark down to −6.9 eV, so that isn't given as a value.", "The remaining notes are on the crystal's structure and ground state.", "Without spin–orbit coupling, a narrow gap in r²SCAN of a compound of Sb, Te, Hg or Tl can be too wide as well as too narrow."]}, "run_times": {"this_property": ["Our DFT code, r²SCAN single point with density of states (12 atoms, 140 k-points, 702-point k-mesh for the density of states): 66 s on 16 vCPUs (AMD EPYC)."]}}